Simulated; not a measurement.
{"material": "amorphous Ge₁₈Se₄₉Te₂₂S₁₁", "family": "selector and phase-change alloys", "design": {"base": "Se", "second": "S", "second_percent": 11, "third": "Te", "third_percent": 22, "fourth": "Ge", "fourth_percent": 18}, "nominal_atomic_percent": {"Ge": 18.0, "S": 11.0, "Se": 49.0, "Te": 22.0}, "method": "A learned potential (a NEP) cooled 6 melts of about 100 atoms (starting temperature 1200 K) at 0.7 K/ps, under 0.3 GPa, and another, PET-MAD, annealed them. r²SCAN+rVV10 then relaxed each glass's atoms and volume at 0 K. The melts were cooled under a load, which was chosen to bring six trial glasses near their measured densities. So fast a quench leaves more disorder than a real glass has, and the composition may really crystallise or unmix. The cells were relaxed in r²SCAN+rVV10 at one k-point, without spin, first by VASP and then more tightly by our DFT code, which moved a cell's atoms by up to 0.13 Å. The density, the neighbours, the spectrum and HSE06's levels are our DFT code's, of the cells as it left them. The moduli, the formation energy and any dielectric constant are VASP's, of the cells as VASP had left them. A cell counts as relaxed if no force is over 0.15 eV/Å. A learned potential proposes how the ions follow a strain or a field, and directions in which it slides are pinned. That can leave one cell's modulus a fifth too high. The moduli are Voigt's averages, an upper bound. Neighbours are counted within 0.4 Å of the sum of their covalent radii but not across four-membered rings, and their means are over the atoms. The mean bond length averages each kind of bond's median. The formation energy is from the elements' crystals and molecules, whose runs had their own cutoff and k-meshes, with no correction. The electrons' responses are plain r²SCAN's. The spectrum is our DFT code's, of independent electrons on a 2×2×2 mesh, with the empty bands raised by HSE06's shift. Tauc's line is fitted where α is 100,000 to 400,000 per cm. The index is at 1550 nm, from that spectrum alone. The index leaves out the defects' absorption, below the Tauc gap or under 0.25 eV in r²SCAN. From that cut up to the foot of the range of Tauc's fit, or to 0.2 eV above the cut if that is higher, ε₂ is capped by a curve of Tauc's form, (1 − cut/E)², which is scaled to meet the spectrum there, so that ε₂ falls to zero with no step. That shape is a choice. The index's standard error holds the cut and the cap still. A nearly gapless cell's index can be a fifth from the others'. In plain r²SCAN the mean gap of the cells is 0.63 eV at Γ, but 0.55 eV on the spectrum's mesh, so a gap at Γ can overstate a cell's band gap.", "check_against_measurements": {"summary": "Against measurements on chalcogenide films and glasses, this method's mean error, and its root-mean-square error in a change, were: density 3% low and 4% (32 cases, and 1 with no value); Young's modulus 14% low and 20% (32 cases); index 7% high and 11% (18 cases); dielectric constant κ 4% high and 24% (8 cases, and 2 with no value); Tauc gap 22% low and 29% (27 cases). Over amorphous materials of all sorts, they were 1% high and 2% for 50 bond lengths, and 1% high and 13% for 53 coordination numbers. Between like materials the Tauc gap did no better than predicting no change. There were too few cases to judge dielectric constant κ. No formation energy or thermal conductivity was compared. The check didn't have the cap on the spectrum, or our DFT code's relaxation, spectra and levels, so the errors with those are untested.", "properties": {"density": {"bar": "met", "least_change_taken_as_resolved": "10%"}, "Young's modulus": {"bar": "missed, with an error in a change of 20%, against a bar of 13% and 44% for predicting no change", "least_change_taken_as_resolved": "22%"}, "refractive index": {"bar": "missed, with an error in a change of 11%, against a bar of 3.5% and 22% for predicting no change", "least_change_taken_as_resolved": "13%"}, "mean bond length": {"bar": "missed, with an error in a change of 2.7% among films, against a bar of 2% and 22% for predicting no change", "least_change_taken_as_resolved": "4%"}, "mean coordination number": {"bar": "missed, with an error in a change of 13% (15% among films), against a bar of 10% and 69% for predicting no change", "least_change_taken_as_resolved": "17%"}}, "failed": {"Tauc gap, between like materials": "an error in a change of 29%, against a bar of 9% and 24% for predicting no change"}}, "density_g_per_cm3": {"mean": 4.405, "standard_error": 0.026, "cells": 6}, "youngs_modulus_gpa": null, "refractive_index": {"mean": 2.765, "standard_error": 0.031, "cells": 6}, "static_dielectric_constant": {"mean": 11.692, "standard_error": 0.51, "cells": 3}, "tauc_gap_ev": {"mean": 1.312, "standard_error": 0.046, "cells": 6}, "mean_coordination": {"mean": 2.383, "standard_error": 0.016, "cells": 6}, "mean_bond_length_angstrom": {"mean": 2.426, "standard_error": 0.003, "cells": 6}, "formation_energy_ev_per_atom": {"mean": -0.081, "standard_error": 0.003, "cells": 6}, "reuss_lower_bound_on_youngs_modulus_gpa": null, "neighbours": {"Ge": {"S": {"number": 0.972, "median_distance_angstrom": 2.244}, "Se": {"number": 2.907, "median_distance_angstrom": 2.378}, "Te": {"number": 0.12, "median_distance_angstrom": 2.599}}, "S": {"Ge": {"number": 1.591, "median_distance_angstrom": 2.244}, "Se": {"number": 0.227, "median_distance_angstrom": 2.211}, "Te": {"number": 0.182, "median_distance_angstrom": 2.444}}, "Se": {"Ge": {"number": 1.068, "median_distance_angstrom": 2.378}, "S": {"number": 0.051, "median_distance_angstrom": 2.211}, "Se": {"number": 0.327, "median_distance_angstrom": 2.361}, "Te": {"number": 0.554, "median_distance_angstrom": 2.565}}, "Te": {"Ge": {"number": 0.098, "median_distance_angstrom": 2.599}, "S": {"number": 0.091, "median_distance_angstrom": 2.444}, "Se": {"number": 1.235, "median_distance_angstrom": 2.565}, "Te": {"number": 0.682, "median_distance_angstrom": 2.763}}}, "spectrum": {"note": "Near and below the gap it includes the defect states that so fast a quench leaves. There one cell's transition can dominate, and so coarse a mesh can exaggerate it. Points that those lowest transitions dominate are left out.", "photon_energy_ev": [0.3, 1.3, 1.8, 2.3, 2.8, 3.3, 3.8, 4.3], "epsilon_2": [0.0, 0.529, 1.873, 4.603, 6.838, 7.865, 7.615, 6.622]}, "each_cells_hse06_gap_between_levels_at_gamma_ev": [1.12, 0.973, 0.602, 0.347, 1.114, 1.657], "hse06_shift_of_the_spectrum_ev": 0.47, "each_cells_refractive_index": [2.74, 2.872, 2.759, 2.82, 2.75, 2.644], "notes_on_the_results": {"why_null": "Values of youngs_modulus_gpa and reuss_lower_bound_on_youngs_modulus_gpa that aren't known to be sound are left out.", "remarks": ["Cell 4 gave no response to a field. As VASP had left it, its gap in r²SCAN is under 0.25 eV, which is too narrow for a finite field.", "HSE06's highest filled and lowest empty levels at Γ may be a defect's.", "HSE06's shift is how much further apart it puts the six levels on each side of the gap, on average, than r²SCAN does.", "Tauc's line is fitted to the cells' mean r²SCAN spectrum of independent electrons, raised by HSE06's shift, where α is 100,000 to 400,000 cm⁻¹.", "The cells that have a spectrum have a mean density of 4.405 g/cm³.", "The index depends on the place and the shape of its cut. With a linear ramp from 0.2 eV below the cut to 0.2 eV above it, in place of the cap, it would be 2.787."]}, "run_times": ["melt and quench on a learned NEP in LAMMPS, and an anneal on PET-MAD-S 1.6, 6 runs (100 atoms): 700 to 916 s each on 4 vCPUs (AMD EPYC, Intel Xeon).", "r²SCAN+rVV10 relaxation in our DFT code, 6 runs (100 atoms): 67 to 298 s each on 8 vCPUs (AMD EPYC, Intel Xeon).", "r²SCAN optical spectrum and HSE06 levels in our DFT code, 6 runs (100 atoms): 112 to 203 s each on 16 vCPUs (AMD EPYC, Intel Xeon)."]}